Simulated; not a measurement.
{"formula": "NiPS", "space_group": "Pca2_1", "property": "orbital make-up of the electronic states", "method": {"name": "r²SCAN, with Löwdin's projections of the states", "program": "our DFT code", "known_error": "In our tests on 61 crystals, our DFT code and VASP agreed within 0.05 eV on a centre and 1 point on a share nine times in ten, but another choice of orbitals often changes a share by 10 to 60% of itself, and typically moves a centre by 0.1 eV, or by 0.3 for an early metal's d and 0.7 for a metal's p."}, "notes": ["Our DFT code projects the states on free atoms' orbitals, made orthogonal by Löwdin's method, and our own script averages over energy, so counts and shares are approximate.", "A shell's centre is the mean energy of the middle 80% of its filled states, over all its element's atoms, and its marks are the means around their 10% and 90% points. Its count includes its share of the bonds, so a formally empty shell has one too.", "Energies are from the Fermi level, and states are counted down to −12 eV, or −17 for P 3p and S 3p. A shell may have gaps between its marks, so its centre is a mean and needn't be a level. Weight in a distant band can pull a mark far out, and the centre too.", "Densities of states are of both spins, and are converged to about 5%, except beside narrow peaks and in dips. Those at the Fermi level are averaged over about 0.1 eV, so beside a steep edge they take in its tail.", "The rest of the states lies in shells that aren't named, such as most elements' outer s, or in no orbital, as between the atoms. Most metals' empty p shells aren't projected on, so their neighbours' counts and shares take in part of that weight.", "The remaining notes are on the crystal's structure and ground state.", "r²SCAN can give a metal moments that are too large, or that the real one lacks, and can choose the wrong order."], "caution": "The crystal's structure or ground state is in some doubt; see the notes after the results.", "values": {"filled_shells": {"Ni 3d": {"electrons_per_atom": 8.7, "centre_eV": -3.12, "lower_mark_eV": -5.1, "upper_mark_eV": -1.9}, "P 3p": {"electrons_per_atom": 3.4, "centre_eV": -4.72, "lower_mark_eV": -9.6, "upper_mark_eV": -1.7}, "S 3p": {"electrons_per_atom": 4.5, "centre_eV": -5.0, "lower_mark_eV": -8.6, "upper_mark_eV": -2.0}}, "states_at_the_fermi_level_per_eV_per_atom": 0.32, "mean_states_per_eV_per_atom_in_ranges_from_the_fermi_level": {"−1.5 to 0 eV": 0.22, "−0.3 to 0 eV": 0.32, "0 to 0.3 eV": 0.46, "0 to 1.5 eV": 0.52}, "shares_at_the_fermi_level_percent": {"Ni 3d": 50, "P 3p": 24, "S 3p": 14, "the rest": 12}, "states_at_the_fermi_level_per_eV_per_atom_of_its_element": {"Ni 3d": 0.48, "P 3p": 0.24, "S 3p": 0.14}}, "structure": {"cell": {"a": 5.547, "b": 5.594, "c": 5.508}, "sites": [["Ni", "4a", 0.0037, 0.2429, 0], ["P", "4a", 0.1115, 0.1337, 0.3868], ["S", "4a", 0.1086, 0.6416, 0.1065]], "relaxed_in": "r²SCAN", "starting_structure": "a calculated one from the Alexandria database"}, "ground_state": {"method": "r²SCAN", "program": "our DFT code", "energy_above_hull_meV_per_atom": 28, "magnetic_order": "antiferromagnetic", "kind_of_order_is_decided_in_this_method": false}, "notes_on_the_results": {"notes": ["Within 1.5 eV of the Fermi level the density of states, per eV and atom and averaged over about 0.1 eV, is highest (0.66) at +0.35 eV. Unaveraged, it is under 0.002, as in a gap or a very light band, from about −1.48 to −1.03 eV.", "The remaining notes are on the crystal's structure and ground state.", "The crystal lies 28 meV per atom above another structure of this formula, one built by analogy with a form of PdPS, in space group Pbcn.", "The magnetic order is undecided, since the lowest states are too close to rank with confidence."]}, "run_times": {"this_property": ["Our DFT code, r²SCAN single point with density of states (24 atoms, 196 k-points, 864-point k-mesh for the density of states, spin-polarised): 6.8 min on 16 vCPUs (Intel Xeon)."]}}